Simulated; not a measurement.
{"formula": "Ba3Ga4Ge2", "space_group": "C2/m", "property": "relaxed structure and formation energy", "method": {"name": "r²SCAN", "program": "dft", "known_error": "On alloys and other crystals with few anions or none in our tests, it missed measured formation enthalpies by 0.05 eV per atom and volumes by 1.5% on average. Its competing phases and elements may have used any of our builds. Put on one zero, their energies agreed within 0.13 meV per atom in nine of ten, but about one magnetic run in fifty ended in another state."}, "notes": ["A learned potential took the relaxation's first steps, and DFT finished it. No distortion of lower symmetry was looked for, except any that an order of spins or orbitals brings, so the crystal may be unstable against one.", "The hull is built from a list of measured and predicted phases of these elements, in the same method. Most of those were relaxed by a learned potential and then loosely by DFT, which in a few left the potential's cell as it was.", "The states at the Fermi level are averaged over about 0.1 eV.", "A label such as Ba1 counts that element's sites, in the structure's order.", "The formation energy is relative to bcc Ba, α-Ga and diamond Ge.", "Our list of phases has no other structure of this formula, so none was compared."], "structure": {"cell": {"a": 12.732, "b": 4.365, "c": 9.119, "beta": 92.16}, "sites": [["Ba", "2a", 0, 0, 0], ["Ba", "4i", 0.3296, 0, 0.3346], ["Ga", "4i", 0.0498, 0, 0.3865], ["Ga", "4i", 0.2722, 0, 0.9448], ["Ge", "4i", 0.387, 0, 0.7224]], "relaxed_in": "r²SCAN", "before_relaxation": {"source": "a calculated one from the Alexandria database", "space_group": "C2/m", "cell": {"a": 12.77, "b": 4.433, "c": 9.179, "beta": 92.85}, "sites": [["Ba", "2a", 0, 0, 0], ["Ba", "4i", 0.3302, 0, 0.3339], ["Ga", "4i", 0.0551, 0, 0.3908], ["Ga", "4i", 0.2719, 0, 0.9442], ["Ge", "4i", 0.39, 0, 0.725]]}}, "values": {"formation_energy_eV_per_atom": -0.644, "energy_above_hull_meV_per_atom": 0, "cohesive_energy_eV_per_atom": 3.45, "band_gap_eV": 0.0, "states_at_fermi_level_per_eV_per_atom": 0.39, "unenhanced_sommerfeld_coefficient_mJ_per_K2_per_mol_of_atoms": 0.92, "density_g_per_cm3": 5.48, "volume_Å3_per_atom": 28.13, "magnetic_order": "none", "dimensions_of_bonding": 3, "is_polar": false, "nearest_neighbours_Å": {"Ga–Ga": 2.47, "Ga–Ge": 2.54, "Ba–Ga": 3.52, "Ba–Ge": 3.54}, "neighbours": {"Ba1": "8 Ga (2 at 3.52, 2 at 3.56 and 4 at 3.65 Å), 4 Ge at 3.60 Å and 6 Ba (2 at 4.37 and 4 at 4.39 Å)", "Ba2": "4 Ge (2 at 3.54, 1 at 3.58 and 1 at 3.66 Å), 8 Ga at 3.56 to 3.65 Å and 6 Ba (2 at 4.29, 2 at 4.37 and 2 at 4.39 Å)", "Ga1": "1 Ga at 2.47 Å, 2 Ge at 2.54 Å and 6 Ba at 3.56 to 3.65 Å", "Ga2": "2 Ga at 2.48 Å, 1 Ge at 2.54 Å and 6 Ba at 3.52 to 3.65 Å", "Ge": "3 Ga at 2.54 Å and 6 Ba at 3.54 to 3.66 Å"}, "lowest_mixture_of_other_formulas": [{"formula": "Ba2Ga3Ge", "space_group": "Fmmm", "share_of_atoms": 0.667, "formation_energy_eV_per_atom": -0.638, "structure_is_from": "OQMD"}, {"formula": "BaGaGe", "space_group": "P6_3/mmc", "share_of_atoms": 0.333, "formation_energy_eV_per_atom": -0.647, "structure_is_from": "the Materials Project"}], "energy_above_that_mixture_meV_per_atom": -3}, "notes_on_the_results": {"notes": ["The relaxed crystal is itself among the listed phases, one from Alexandria.", "No lower state came from starting with parallel or opposed spins."]}, "run_times": {"relaxation_and_ground_state": ["The learned potential PET-MAD, first guess at the structure, which DFT may not use (9 atoms): 10 s on 4 vCPUs (Intel Xeon).", "r²SCAN single point, 4 runs (9 atoms): from 16 s (162 k-points, light settings) to 26 s (40 k-points, spin-polarised) on 4 vCPUs (AMD EPYC), summing to 79 s.", "r²SCAN single point, 8 runs: from 9 s (9 atoms, 128 k-points, spin-polarised, light settings) to 17 s (18 atoms, 72 k-points, spin-polarised, light settings) on 16 vCPUs (AMD EPYC), summing to 1.7 min.", "r²SCAN relaxation (9 atoms, 144 k-points, 5 steps): 13 s on 16 vCPUs (AMD EPYC).", "r²SCAN single point with band energies (9 atoms, 162 k-points, bands at 252 k-points): 21 s on 16 vCPUs (AMD EPYC).", "Together these used 42 vCPU-minutes."]}}